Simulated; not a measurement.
{"series": "Ions by the loss of acac from MoOₙ(acac)2, in the gas", "what_changes": "the number of O ligands, n", "about": "These values are gathered from the members' own records, and the series may have further members that aren't given here. A pair of members is compared in the methods that have both. The methods disagree on it if two put it in opposite orders, each by more than any stated margin, and it's otherwise too close to tell if one is within that margin. Signs are counted likewise. A percentage is null where the mean size is within the margin. Agreement between methods doesn't show that they're right.", "quantities": [{"quantity": "the threshold at 0 K of dissociative attachment, with the electron on what is lost, in eV", "methods_and_checks": ["A threshold is the least energy that an electron has to bring for the parts at rest, with no barrier or resonance calculated, and a negative one means that the step gives out energy. Single points in PySCF, in a triple-zeta basis with diffuse functions (quadruple zeta for CCSD(T)), on ωB97X-D3(BJ) structures, with a shared spin–orbit shift and, unless the value is vertical, zero-point energy. A member may never have been made. Each ion has the lowest form that any start reached. Other isomers weren't searched for, and may lie lower. Thresholds of attachment aren't checked against measurements."], "members": [{"member": "e⁻ + Mo(acac)2 → Mo(acac) + acac⁻", "note": "The methods disagree on the spin of Mo(acac): the quartet is lower in PBE0-D3(BJ) and r²SCAN-D4, by up to 0.12 eV. The relaxed Mo(acac) is taken as the sextet in every method.", "ωB97M-V": 2.77, "PBE0-D3(BJ)": 2.77, "r²SCAN-D4": 2.72, "B2GP-PLYP-D3(BJ)": 2.95}, {"member": "e⁻ + MoO(acac)2 → MoO(acac) + acac⁻", "note": "The quartet of MoO(acac) lies too close to its doublet to be sure of its spin.", "ωB97M-V": 1.73, "PBE0-D3(BJ)": 1.45, "r²SCAN-D4": 1.34, "B2GP-PLYP-D3(BJ)": 1.7}, {"member": "e⁻ + MoO2(acac)2 → MoO2(acac) + acac⁻", "ωB97M-V": 0.34, "PBE0-D3(BJ)": 0.37, "r²SCAN-D4": 0.62, "B2GP-PLYP-D3(BJ)": 0.75}], "agreement": {"margin": 0.05, "all methods": {"on_each_member's_sign": {"agree": 3, "disagree": 0}, "on_each_pair's_order": {"agree": 3, "disagree": 0}}, "PBE0-D3(BJ) against ωB97M-V": {"on_each_member's_sign": {"agree": 3, "disagree": 0}, "on_each_pair's_order": {"agree": 3, "disagree": 0}, "mean_difference": -0.0833, "mean_absolute_difference_as_percent_of_the_mean_size": 6.4, "mean_absolute_difference_in_changes_between_members_as_percent_of_their_mean_size": 12.8}, "r²SCAN-D4 against ωB97M-V": {"on_each_member's_sign": {"agree": 3, "disagree": 0}, "on_each_pair's_order": {"agree": 3, "disagree": 0}, "mean_difference": -0.0533, "mean_absolute_difference_as_percent_of_the_mean_size": 14.9, "mean_absolute_difference_in_changes_between_members_as_percent_of_their_mean_size": 27.6}, "B2GP-PLYP-D3(BJ) against ωB97M-V": {"on_each_member's_sign": {"agree": 3, "disagree": 0}, "on_each_pair's_order": {"agree": 3, "disagree": 0}, "mean_difference": 0.187, "mean_absolute_difference_as_percent_of_the_mean_size": 12.8, "mean_absolute_difference_in_changes_between_members_as_percent_of_their_mean_size": 18.1}}}, {"quantity": "the threshold at 0 K of dissociative ionisation, in eV", "methods_and_checks": ["A threshold is the least energy that an electron has to bring for the parts at rest, with no barrier or resonance calculated, and a negative one means that the step gives out energy. Single points in PySCF, in a triple-zeta basis with diffuse functions (quadruple zeta for CCSD(T)), on ωB97X-D3(BJ) structures, with a shared spin–orbit shift and, unless the value is vertical, zero-point energy. A member may never have been made. Each ion has the lowest form that any start reached. Other isomers weren't searched for, and may lie lower. The check that follows covers only the members that are marked as within it. On 16 measured thresholds of dissociative ionisation (of halomethanes, three hydrides and three carbonyls), ωB97M-V is off by a mean of 0.25 eV (2.1%), which passes the limit of 3% that was set beforehand, as do its trends."], "members": [{"member": "e⁻ + Mo(acac)2 → Mo(acac)⁺ + acac + 2 e⁻", "ωB97M-V": 10.79, "PBE0-D3(BJ)": 10.76, "r²SCAN-D4": 10.78, "B2GP-PLYP-D3(BJ)": 11.0}, {"member": "e⁻ + MoO(acac)2 → MoO(acac)⁺ + acac + 2 e⁻", "ωB97M-V": 10.91, "PBE0-D3(BJ)": 10.6, "r²SCAN-D4": 10.55, "B2GP-PLYP-D3(BJ)": 10.97}, {"member": "e⁻ + MoO2(acac)2 → MoO2(acac)⁺ + acac + 2 e⁻", "ωB97M-V": 10.31, "PBE0-D3(BJ)": 10.17, "r²SCAN-D4": 10.25, "B2GP-PLYP-D3(BJ)": 10.46}], "agreement": {"margin": 0.05, "all methods": {"on_each_member's_sign": {"agree": 3, "disagree": 0}, "on_each_pair's_order": {"agree": 2, "disagree": 1}}, "PBE0-D3(BJ) against ωB97M-V": {"on_each_member's_sign": {"agree": 3, "disagree": 0}, "on_each_pair's_order": {"agree": 2, "disagree": 1}, "mean_difference": -0.16, "mean_absolute_difference_as_percent_of_the_mean_size": 1.5, "mean_absolute_difference_in_changes_between_members_as_percent_of_their_mean_size": 46.7}, "r²SCAN-D4 against ωB97M-V": {"on_each_member's_sign": {"agree": 3, "disagree": 0}, "on_each_pair's_order": {"agree": 2, "disagree": 1}, "mean_difference": -0.143, "mean_absolute_difference_as_percent_of_the_mean_size": 1.3, "mean_absolute_difference_in_changes_between_members_as_percent_of_their_mean_size": 58.3}, "B2GP-PLYP-D3(BJ) against ωB97M-V": {"on_each_member's_sign": {"agree": 3, "disagree": 0}, "on_each_pair's_order": {"agree": 2, "disagree": 0, "too_close_to_tell": 1}, "mean_difference": 0.14, "mean_absolute_difference_as_percent_of_the_mean_size": 1.3, "mean_absolute_difference_in_changes_between_members_as_percent_of_their_mean_size": 25.0}}}, {"quantity": "the threshold at 0 K of dissociative attachment, with the electron on what remains, in eV", "methods_and_checks": ["A threshold is the least energy that an electron has to bring for the parts at rest, with no barrier or resonance calculated, and a negative one means that the step gives out energy. Single points in PySCF, in a triple-zeta basis with diffuse functions (quadruple zeta for CCSD(T)), on ωB97X-D3(BJ) structures, with a shared spin–orbit shift and, unless the value is vertical, zero-point energy. A member may never have been made. Each ion has the lowest form that any start reached. Other isomers weren't searched for, and may lie lower. Thresholds of attachment aren't checked against measurements."], "members": [{"member": "e⁻ + Mo(acac)2 → Mo(acac)⁻ + acac", "note": "The methods disagree on the spin of Mo(acac)⁻: the septet is lower in ωB97M-V, by up to 0.02 eV. The relaxed Mo(acac)⁻ is taken as the quintet in every method. The triplet of Mo(acac)⁻ lies too close to its quintet to be sure of its spin. Its own record has more doubts.", "ωB97M-V": 4.78, "PBE0-D3(BJ)": 4.56, "r²SCAN-D4": 4.47, "B2GP-PLYP-D3(BJ)": 5.03}, {"member": "e⁻ + MoO(acac)2 → MoO(acac)⁻ + acac", "note": "In ωB97M-V, MoO(acac)⁻ is a mixture of spins (⟨S²⟩ is 0.64, against 0.00 for a pure singlet), and no energy is corrected for that.", "ωB97M-V": 3.47, "PBE0-D3(BJ)": 3.16, "r²SCAN-D4": 2.94, "B2GP-PLYP-D3(BJ)": 3.69}, {"member": "e⁻ + MoO2(acac)2 → MoO2(acac)⁻ + acac", "note": "The singlet of MoO2(acac)⁻ lies too close to its triplet to be sure of its spin.", "ωB97M-V": 1.75, "PBE0-D3(BJ)": 1.61, "r²SCAN-D4": 1.81, "B2GP-PLYP-D3(BJ)": 2.34}], "agreement": {"margin": 0.05, "all methods": {"on_each_member's_sign": {"agree": 3, "disagree": 0}, "on_each_pair's_order": {"agree": 3, "disagree": 0}}, "PBE0-D3(BJ) against ωB97M-V": {"on_each_member's_sign": {"agree": 3, "disagree": 0}, "on_each_pair's_order": {"agree": 3, "disagree": 0}, "mean_difference": -0.223, "mean_absolute_difference_as_percent_of_the_mean_size": 6.7, "mean_absolute_difference_in_changes_between_members_as_percent_of_their_mean_size": 5.6}, "r²SCAN-D4 against ωB97M-V": {"on_each_member's_sign": {"agree": 3, "disagree": 0}, "on_each_pair's_order": {"agree": 3, "disagree": 0}, "mean_difference": -0.26, "mean_absolute_difference_as_percent_of_the_mean_size": 9.0, "mean_absolute_difference_in_changes_between_members_as_percent_of_their_mean_size": 19.5}, "B2GP-PLYP-D3(BJ) against ωB97M-V": {"on_each_member's_sign": {"agree": 3, "disagree": 0}, "on_each_pair's_order": {"agree": 3, "disagree": 0}, "mean_difference": 0.353, "mean_absolute_difference_as_percent_of_the_mean_size": 10.6, "mean_absolute_difference_in_changes_between_members_as_percent_of_their_mean_size": 12.2}}}]}